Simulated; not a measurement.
{"formula": "Sr2UNpO6", "space_group": "P2_1/c", "property": "electric field gradients and quadrupole couplings", "method": {"name": "r²SCAN+U (U = 1 eV on uranium and 1 eV on Np)", "program": "dft", "known_error": "In our tests on 74 crystals, none a known magnet or with a U, 83 quadrupole couplings lay typically 10% from the measured ones, but small ones can be far off, and in four salts with nearly degenerate d orbitals Fe's Mössbauer splittings were mostly 1.6 to 3 times too large."}, "notes": ["The gradients are for atoms at rest. Vzz is the tensor's principal value of largest size. A coupling is the size of eQVzz/h, for the isotope's tabulated quadrupole moment Q (Stone, IAEA, INDC(NDS)-0833, 2021). A site's number counts its element's sites in the structure's order.", "Spin–orbit coupling is left out, which can move the gradients at and beside U and Np. In our tests it moved some heavy elements' by next to nothing, and Bi's in Bi₂Se₃ by over half.", "The gradients are those of the magnetic state, whose order, uneven filling of the orbitals or slight distortion can give a site a gradient or an asymmetry that the structure's symmetry forbids. Where it makes a site's atoms differ, the largest is given. An NQR line leaves out the hyperfine field of that order, which would split it.", "The remaining notes are on the crystal's structure and ground state.", "The ground state's moments on uranium and neptunium are the spins alone, without the orbital moments that spin–orbit coupling brings. The real moments on uranium and neptunium, and their order, may be quite different, or they may vanish.", "In our tests on UO₂, CeO₂ and CeF₃, the gap in r²SCAN+U was about 1 to 3 eV too narrow (against the measured gaps in Chen and Kaltsoyannis, J. Phys. Chem. C 126, 11426, 2022; Lukens et al., Chemical Science, 2023; and Itoh et al., Journal of Luminescence, 2009).", "With spin–orbit coupling a gap in r²SCAN+U is usually too narrow, so it needn't be nearer the real one than the gap without.", "r²SCAN+U can choose the wrong magnetic order, or give one to a crystal that really has none."], "caution": "Some of these results are doubtful; see the notes after them.", "structure": {"cell": {"a": 6.022, "b": 6.171, "c": 10.548, "beta": 125.12}, "sites": [["Sr", "4e", 0.2373, 0.046, 0.7511], ["U", "2a", 0, 0, 0], ["Np", "2d", 0.5, 0, 0.5], ["O", "4e", 0.1425, 0.2032, 0.4396], ["O", "4e", 0.2405, 0.7021, 0.4411], ["O", "4e", 0.3589, 0.0443, 0.251]], "relaxed_in": "r²SCAN+U (U = 1 eV on uranium and 1 eV on Np)", "starting_structure": "a calculated one from the Alexandria database"}, "values": {"sites": {"Sr": {"Vzz_1e21_V_per_m2": -5.93, "asymmetry": 0.45, "isotope": "87Sr", "quadrupole_coupling_size_MHz": 43.8, "highest_NQR_line_MHz": 7.17}, "U": {"Vzz_1e21_V_per_m2": null}, "Np": {"Vzz_1e21_V_per_m2": null}, "O1": {"Vzz_1e21_V_per_m2": 1.47, "asymmetry": 0.38, "Vzz_axis": "at 89° to its shortest bond (to Np)", "isotope": "17O", "quadrupole_coupling_size_MHz": 0.907, "highest_NQR_line_MHz": 0.265}, "O2": {"Vzz_1e21_V_per_m2": 1.33, "asymmetry": 0.46, "Vzz_axis": "at 87° to its shortest bond (to U)", "isotope": "17O", "quadrupole_coupling_size_MHz": 0.826, "highest_NQR_line_MHz": 0.239}, "O3": {"Vzz_1e21_V_per_m2": -0.35, "asymmetry": 0.6, "Vzz_axis": "towards a neighbouring U", "isotope": "17O", "quadrupole_coupling_size_MHz": 0.216, "highest_NQR_line_MHz": 0.061}}}, "ground_state": {"method": "r²SCAN+U", "program": "dft", "energy_above_hull_meV_per_atom": 15, "magnetic_order": "ferromagnetic"}, "notes_on_the_results": {"notes": ["In 10²¹ V/m², Vzz comes out as +10.3 (asymmetry 0.81) at U and +12.9 (asymmetry 0.38) at Np. That isn't given as a value, since the f shell may be partly filled, and this calculation can't be relied on for which of its orbitals are filled.", "By Löwdin's projections, O1's p orbital along the axis of Vzz holds 1.64 electrons, and the two across it 1.63 each on average; O2's p orbital along the axis of Vzz holds 1.64 electrons, and the two across it 1.62 each on average; O3's p orbital along the axis of Vzz holds 1.60 electrons, and the two across it 1.65 each on average. These counts move charge from anions to cations, so they compare only between sites with like neighbours, and to about 0.03 electron. In our tests an imbalance of under 0.2 electron followed the gradient poorly.", "Where the asymmetry is near 1, Vzz's sign and axis say little.", "The remaining notes are on the crystal's structure and ground state.", "The electrons with a U may settle in several states, and this is the lowest that a search found in this cell."]}, "run_times": {"this_property": ["r²SCAN+U single point with electric field gradients (20 atoms, 144 k-points, spin-polarised): 2.2 min on 16 vCPUs (Intel Xeon).", "r²SCAN+U single point (20 atoms, 144 k-points, spin-polarised): 2.2 min on 16 vCPUs (Intel Xeon).", "Together these used 70 vCPU-minutes."]}}